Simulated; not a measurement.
{"material": "amorphous Si₅₀K₂₉P₂₁ oxide", "nominal_atomic_percent": {"K": 10.86, "O": 62.55, "P": 7.87, "Si": 18.73}, "how_its_cells_were_made": "The learned potential PET-MAD-S 1.6 cooled 6 melts of about 98 atoms (starting temperature 3200 to 4100 K) at 70 to 91 K/ps, with its pressure corrected to DFT's, to 45% of their starting temperature, and then to 300 K in a few ps. VASP, in r²SCAN+rVV10 without spin, then relaxed each glass's atoms and volume at 0 K. Springs kept the hot anions from pairing. So fast a quench leaves more disorder than a real glass has, and the composition may really crystallise or unmix.", "cell": "Number 6 of 6. One cell's values scatter about the glass's.", "atoms_in_the_cell": {"K": 11, "O": 61, "P": 7, "Si": 19}, "structure": {"method": "A learned potential's quench, last relaxed in r²SCAN+rVV10 by our DFT code.", "cubic_cell_side_angstrom": 11.482, "positions_angstrom": {"K": [[7.85, 0.47, 9.84], [1.11, 10.22, 3.75], [4.44, 5.97, 2.27], [3.12, 9.17, 7.18], [1.53, 3.55, 3.23], [5.69, 6.68, 10.19], [4.35, 1.16, 7.04], [0.12, 10.33, 8.86], [6.29, 0.05, 3.39], [4.17, 2.0, 1.51], [1.8, 1.58, 10.7]], "O": [[5.7, 4.17, 0.78], [2.28, 6.58, 0.5], [6.22, 10.78, 5.89], [4.43, 5.32, 8.1], [10.54, 8.99, 6.8], [10.96, 1.05, 4.96], [1.4, 2.39, 6.26], [5.42, 9.87, 1.52], [4.23, 8.96, 10.04], [8.31, 0.52, 5.16], [0.82, 7.49, 5.58], [2.06, 6.24, 3.51], [4.22, 3.67, 3.49], [3.0, 8.78, 1.79], [8.33, 5.48, 6.05], [10.92, 1.22, 7.56], [0.42, 8.2, 1.5], [9.5, 7.88, 0.38], [3.55, 11.22, 2.82], [0.23, 0.3, 1.64], [6.47, 4.41, 4.39], [10.76, 0.61, 10.75], [9.23, 2.41, 3.49], [1.1, 4.88, 5.57], [7.19, 1.11, 7.42], [0.64, 4.71, 10.99], [8.05, 3.41, 1.31], [3.07, 5.18, 10.07], [8.62, 8.92, 5.02], [9.14, 2.86, 8.84], [7.44, 6.8, 3.97], [9.93, 10.23, 0.8], [10.65, 3.31, 1.35], [3.2, 6.41, 5.97], [6.27, 7.34, 1.03], [5.82, 6.31, 6.05], [8.4, 10.46, 7.13], [7.6, 9.52, 0.14], [10.5, 6.44, 7.26], [1.86, 9.05, 10.95], [8.25, 7.77, 7.37], [4.52, 4.01, 5.93], [9.32, 2.74, 6.13], [7.54, 9.09, 2.68], [9.37, 9.49, 9.88], [1.1, 7.96, 8.19], [8.36, 5.44, 8.64], [10.69, 5.85, 1.43], [5.67, 2.06, 4.85], [11.17, 3.82, 7.63], [2.64, 10.84, 9.32], [1.41, 11.19, 6.32], [9.78, 7.72, 3.02], [7.25, 3.76, 10.37], [3.44, 10.82, 0.17], [2.16, 4.41, 7.9], [9.29, 1.04, 1.26], [2.64, 3.89, 0.92], [6.48, 1.78, 0.25], [3.85, 2.97, 9.06], [9.61, 4.67, 10.78]], "P": [[6.76, 3.24, 0.34], [7.4, 0.02, 6.43], [9.1, 9.29, 11.3], [3.12, 9.89, 10.38], [10.57, 0.24, 0.7], [5.2, 3.44, 4.58], [3.4, 4.35, 8.82]], "Si": [[10.78, 4.63, 0.38], [2.17, 5.04, 11.47], [9.45, 1.67, 4.92], [0.51, 0.97, 6.27], [9.29, 2.55, 1.88], [0.09, 7.7, 7.05], [10.09, 2.63, 7.56], [8.34, 8.11, 3.67], [8.91, 6.28, 7.35], [4.45, 5.55, 6.46], [1.9, 8.1, 0.82], [1.08, 3.88, 6.81], [6.62, 8.81, 1.33], [10.5, 7.42, 1.62], [3.84, 10.2, 1.68], [8.62, 4.19, 9.63], [8.95, 9.03, 6.6], [1.79, 6.3, 5.03], [7.05, 5.75, 5.12]]}}, "density": {"method": "The volume that VASP's r²SCAN+rVV10 gave after the learned potential's quench.", "known_error": "It was 4% from the measured density (root mean square) in 45 oxide glasses and dense films.", "g_per_cm3": 2.37}, "thermal_conductivity": {"method": "Calculated by the harmonic theory of Allen and Feldman, in r²SCAN+rVV10 without spin, by our plane-wave PAW DFT code. That relaxed the cell's atoms again at its volume, to 0.003 eV/Å, and found its force constants by perturbation theory, at 500 eV and Γ. They were interpolated to 4×4×4 wavevectors, with the long-ranged forces of the Born charges. A mode's diffusivity sums its couplings to the others by the heat flux, and we gave that sum's delta function a Gaussian's standard deviation of 1.4 meV, which is four spacings of the lower half of the modes. The modes have Bose–Einstein statistics, and the structure is frozen at every temperature. Anharmonicity, the long free paths of sound waves, any electrons' heat and a film's interfaces are left out.", "known_error": "It usually reads low, and it failed its check on films. For about 55 bulk oxide glasses at room temperature, it gave a median 0.8 of the measured value, and 0.65 to 1.1 for eight in ten. About a quarter of those were measured as diffusivities, which we multiplied by our own heat capacities. For 19 oxide and nitride films the median was 0.8 too, but that range was 0.5 to 1.6, and it predicted the changes between one laboratory's films no better than assuming none. In–Zn and In–Ga–Zn oxides read 0.45 to 0.75, and no oxide of Hf or Zr could be checked. Other temperatures are nearly unchecked, and the cold values can be much lower still, as Si₃N₄'s was at 100 K.", "cautions": ["Some of these results are doubtful; see the notes after them."], "at_300_k_w_per_m_k": 0.59, "along_x_y_and_z_at_300_k_w_per_m_k": [0.631, 0.537, 0.6], "by_temperature_w_per_m_k": {"100 K": 0.356, "150 K": 0.447, "200 K": 0.509, "250 K": 0.554, "300 K": 0.59, "400 K": 0.64, "500 K": 0.673, "600 K": 0.695}, "notes_on_the_results": {"cautions": ["In this cell, some interpolated modes away from Γ are imaginary, and are left out."]}}, "dielectric_response": {"method": "Perturbation theory in r²SCAN+rVV10 by our DFT code, on a shifted 2×2×2 mesh, with the ions' part from the harmonic modes at Γ. One soft mode can dominate that part in a cell.", "known_error": "These weren't themselves checked against measurements. In 356 oxide cells both constants were a median 2% above those of a method in VASP, whose static constant erred by about 25% against measured oxides. That one was 1.6 to 1.8 times too high for five of nine films with much La or Zr, and only 0.4 to 0.6 of the four highest measured constants, those of Nb₂O₅, SrTa₂O₆, LaLuO₃ and a bismuth borate.", "electronic_dielectric_constant": 2.21, "static_dielectric_constant": 5.49, "mean_born_charges_e": {"K": 1.18, "O": -1.56, "P": 3.22, "Si": 3.13}}, "run_times": ["r²SCAN+rVV10 relaxation, perturbation theory with a field and Allen–Feldman sums in our DFT code (98 atoms): 466 s on 16 vCPUs (AMD EPYC)."]}